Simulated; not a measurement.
{"formula": "Na4MnNp3Se8", "space_group": "R-3m", "property": "Mössbauer parameters", "of": {"nucleus": "237Np"}, "method": {"name": "r²SCAN+rVV10", "program": "dft", "known_error": "In our tests its isomer shifts missed 6 measured ones by 6 mm/s on average, of a range of 92."}, "notes": ["The parameters are for atoms at rest. They are calculated with harder PAW data than usual. Velocities are for the γ ray of 59.54 keV. The coupling is eQVzz, for the ground level's tabulated quadrupole moment Q of +3886 mb (Stone, IAEA, INDC(NDS)-0833, 2021).", "The isomer shift is against NpAl₂, from the density at the nucleus by a straight line that is fitted to the measured shifts of 6 sites. So few sites, of which only one is in a metal, make the known error itself unsure. The one of Np(VI) was missed by 16 mm/s when it was left out of the fit. We haven't compared this nucleus's calculated couplings with measured ones.", "Spin–orbit coupling is left out, which can move the gradients at and beside Np. In our tests it moved some heavy elements' by next to nothing, and Bi's in Bi₂Se₃ by over half.", "The gradients are those of the magnetic state, whose order, uneven filling of the orbitals or slight distortion can give a site a gradient or an asymmetry that the structure's symmetry forbids.", "The remaining notes are on the crystal's structure and ground state.", "A partly filled 5f shell has several states in r²SCAN, and a calculation can end in one that is up to 0.1 eV per atom above the lowest, with another gap and another ranking of the magnetic orders.", "The ground state's moments on neptunium are the spins alone, without the orbital moments that spin–orbit coupling brings. The real moments on neptunium, and their order, may be quite different, or they may vanish.", "Without a U, r²SCAN+rVV10 can turn an insulating sulfide or selenide with moments into a metal, as r²SCAN did GaV₄S₈ in our tests, though most such metals had no gap in HSE06 either.", "r²SCAN+rVV10 can give a metal moments that are too large, or that the real one lacks, and can choose the wrong order."], "caution": "The crystal's structure or ground state is in some doubt; see the notes after the results.", "values": {"sites": {"Np": {"isomer_shift_mm_per_s": 13, "quadrupole_coupling_mm_per_s": null}}}, "structure": {"cell": {"a": 8.231, "c": 20.677}, "sites": [["Na", "3a", 0, 0, 0], ["Na", "9e", 0.5, 0, 0], ["Mn", "3b", 0, 0, 0.5], ["Np", "9d", 0.5, 0, 0.5], ["Se", "6c", 0, 0, 0.2466], ["Se", "18h", 0.1626, 0.8374, 0.5771]], "relaxed_in": "r²SCAN+rVV10", "starting_structure": "a calculated one from the Alexandria database"}, "ground_state": {"method": "r²SCAN+rVV10", "program": "dft", "energy_above_hull_meV_per_atom": 3, "magnetic_order": "antiferromagnetic", "kind_of_order_is_decided_in_this_method": false}, "notes_on_the_results": {"notes": ["At Np the calculation gives a quadrupole coupling eQVzz of +20.78 mm/s, from Vzz = +10.6 and η = 0.72, with Vzz in 10²¹ V/m².", "No quadrupole coupling is given as a value, since the f shell may be partly filled, and this calculation can't be relied on for which of its orbitals are filled.", "No hyperfine field is given, since at Np it usually comes mostly from the 5f electrons' orbital moment, which needs spin–orbit coupling.", "The remaining notes are on the crystal's structure and ground state.", "The magnetic order is undecided, since the lowest states are too close to rank with confidence.", "The ground state's Fermi level lies about 0.3 eV below a gap of about 0.8 eV, with 2 holes between them for every 32 atoms. r²SCAN puts the filled 5f levels of neptunium too high and the empty ones too low, which can close a gap."]}, "run_times": {"this_property": ["r²SCAN+rVV10 single point with electric field gradients, 2 runs (32 atoms, spin-polarised, 800 eV cutoff): 16 min (64 k-points) and 26 min (120 k-points) on 32 vCPUs (Intel Xeon)."]}}